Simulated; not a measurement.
{"material": "ScAg on AlGaN₂(0001)", "family": "contacts to nitride semiconductors", "design": {"semiconductor": "AlGaN2", "face": "(0001)", "contact": "ScAg"}, "name": "ScAg on AlGaN₂(0001)", "semiconductor": "AlGaN2", "semiconductor_face": "(0001)", "contact": "ScAg", "contact_structure": "relaxed from COD 1509537", "contact_space_group": "Pm-3m", "spin": "none, so any magnetic order is left out", "terminating_element": null, "segregated_element": null, "method": "Periodic cells of alternating semiconductor and contact, each with two interfaces and its own orientation of the contact, which takes the strain. The learned potential PET-MAD chose each cell's endings and arrangement. Our DFT code then relaxed all but the semiconductor's middle in r²SCAN (PAW, 480 eV). A barrier joins r²SCAN's Fermi level to the bulk's HSE06 band edges through the electrostatic potential in that middle, with spin–orbit coupling in the valence edge. It is the named face's, and the interface energy is the mean of that face's and the opposite one's. The interface energy is against the bulk semiconductor and the strained contact, whose strain energy is the learned potential's, at the chemical potentials given, which are in the middle of any range that is left free, and against the pure element for any added atoms. That with no reservoir has each cell at the potentials that favour it least, of those that the two crystals allow with the difference between the two mixed elements held as given. A relaxation has settled once its forces are under 0.12 eV/Å and the next step promises under 0.03 eV, or once they are under 0.35 eV/Å and two steps have gained under 0.03 eV.", "check_against_measurements": {"summary": "This method failed its comparison with measurements on such contacts. Against published electron barriers of 13 contacts on GaN and AlN, it was 1.16 eV off (root mean square), though studies of n-type and p-type layers differ by more than that among themselves. Within one study, the difference between two contacts was 1.00 eV off, which is worse than the 0.42 eV of predicting none. AlGaN₂, BN, most compounds and interface energies are unchecked. That comparison came before the search was made to favour stoichiometric faces, and a rerun of most of its cases was still worse than predicting none. The calculated gaps of GaN and AlN are 3.15 and 5.61 eV, against a measured 3.43 (Liu et al., MRS Proceedings) and 6.02 (Physical Review B 82, 075208, 2010). So these values are this method's, and aren't known to be a real contact's.", "properties": {}}, "notes": ["across this face the ordered alloy is a stack of pure planes, and each face is tried with only three of its four endings, so which parent compound's layer the contact meets, and a surplus of up to a plane, needn't be a preference", "on this polar face the barrier is rough, as the potential's slope in the semiconductor's middle is followed in a straight line to the face", "every interface is clean and at 0 K; the search lets the outer 3 to 4 Å of each crystal mix, which for a reactive metal can take up most or all of the contact, as that may be only 11 Å thick", "the search is short and can miss the lowest arrangement, and the barriers have no image lowering or band bending", "the k-mesh is shifted to leave out the zone's centre, so states at a band's very edge aren't sampled; a negative barrier means that the Fermi level lies in the band, and its size is rough", "VASP supplied the band edges' small steps from the k-mesh to the true extrema, and the spin–orbit shift", "the two mixed elements' chemical potentials differ as the energies of formation of AlN and GaN do, or as nearly as the contact allows", "in choosing the cells, any more or less N than a stoichiometric face has was priced at whichever end of the semiconductor's range of chemical potentials favours it least", "AlGaN₂ is an ordered crystal, which stands for the alloy with equal parts", "the search could add or remove outer atoms, so the element that meets the contact needn't be the one that usually ends this face"], "caution": "Some of these results are doubtful; see the notes after them.", "electron_barrier_eV": 0.86, "hole_barrier_eV": 3.33, "hse06_band_gap_eV": 4.18, "interface_energy_J_per_m2": -0.76, "interface_energy_with_no_reservoir_J_per_m2": -0.15, "values_are": "means over the cells", "cells_without_a_result": 0, "barrier_standard_error_eV": 0.21, "barrier_standard_error_is": "from these cells' scatter", "chemical_potentials_against_the_elements_eV": {"Al": -2.6, "Ga": -0.65, "N": -0.65, "Sc": -0.29, "Ag": -0.29}, "cells": [{"contact_face": "(111)", "contact_strains_percent": [-0.5, -0.5], "area_angstrom2": 60.0, "formula": "Ag18Al28Ga35N69Sc20", "electron_barrier_eV": 1.06, "hole_barrier_eV": 3.12, "interface_energy_J_per_m2": -0.92, "rough_electron_barrier_at_the_opposite_face_eV": 1.17, "k_mesh": [4, 4, 1], "largest_force_eV_per_angstrom": 0.055, "relaxation_settled": true, "thickest_mixed_layer_angstrom": 2.2, "contact_atoms": 38, "contact_atoms_over_3.6_angstrom_from_the_semiconductors": 19, "structure_from_the_learned_potential": {"lattice_angstrom": [[-1.573, 8.172, 0.0], [-6.291, -5.448, 0.0], [0.828, 4.232, 37.05]], "species": ["Ag", "Ag", "Ag", "Ag", "Ag", "Ag", "Sc", "Sc", "Sc", "N", "N", "N", "N", "N", "N", "N", "Ga", "Sc", "Sc", "Ga", "Ga", "Ga", "Ga", "N", "N", "N", "N", "N", "N", "N", "Al", "Al", "Al", "Al", "Al", "Al", "Al", "N", "N", "N", "N", "N", "N", "N", "Ga", "Ga", "Ga", "Ga", "Ga", "Ga", "Ga", "N", "N", "N", "N", "N", "N", "N", "Al", "Al", "Al", "Al", "Al", "Al", "Al", "N", "N", "N", "N", "N", "N", "N", "Ga", "Ga", "Ga", "Ga", "Ga", "Ga", "Ga", "N", "N", "N", "N", "N", "N", "N", "Al", "Al", "Al", "Al", "Al", "Al", "Al", "N", "N", "N", "N", "N", "N", "N", "Ga", "Ga", "Ga", "Ga", "Ga", "Ga", "Ga", "Al", "Al", "N", "N", "N", "N", "N", "N", "N", "Al", "Al", "Al", "Al", "Al", "N", "N", "N", "N", "Ga", "Ga", "Ga", "N", "Ga", "N", "Ga", "Ga", "Ga", "N", "N", "N", "N", "N", "Sc", "Sc", "Ga", "Sc", "Sc", "Sc", "N", "N", "Ga", "Ag", "Sc", "Ag", "Ag", "Ag", "Ag", "Ag", "Sc", "Sc", "Sc", "Ag", "Ag", "Ag", "Sc", "Sc", "Sc", "Ag", "Ag", "Ag", "Sc", "Sc", "Sc"], "cartesian_positions_angstrom": [[-0.971, -0.302, -14.534], [-5.703, -1.106, -14.296], [-4.152, 3.434, -14.232], [-5.205, -3.891, -13.96], [-3.614, 0.677, -13.955], [-2.04, 5.268, -13.709], [-6.12, 1.792, -12.127], [-3.063, -2.093, -12.033], [-1.29, 0.961, -12.013], [-2.952, -0.096, -10.925], [-1.452, 2.655, -10.724], [-6.436, 0.217, -10.714], [-4.582, -2.692, -10.663], [-3.229, 5.396, -10.617], [-6.269, -5.412, -10.625], [-4.935, 2.675, -10.596], [-1.586, 4.523, -10.13], [-4.775, -0.781, -10.004], [-3.184, 1.828, -9.973], [-6.148, -3.547, -9.895], [-1.51, -0.977, -9.865], [-4.746, 4.439, -9.834], [-6.408, 1.843, -9.628], [-1.566, 4.53, -8.037], [-6.263, -3.62, -7.947], [-1.57, -0.905, -7.934], [-4.718, 4.515, -7.904], [-4.72, -0.886, -7.899], [-3.156, 1.807, -7.885], [-6.318, 1.818, -7.774], [-1.571, 2.738, -7.36], [-3.122, 5.425, -7.357], [-4.703, -2.703, -7.313], [-6.315, -0.041, -7.296], [-3.155, 0.001, -7.293], [-0.03, 0.033, -7.272], [-4.701, 2.719, -7.254], [-4.715, -2.725, -5.438], [-6.304, -0.008, -5.425], [-3.142, -0.005, -5.423], [-4.717, 2.724, -5.399], [-0.016, 0.013, -5.416], [-1.566, 2.732, -5.466], [-3.14, 5.445, -5.468], [-6.293, -3.617, -4.748], [-1.58, 4.535, -4.75], [-4.721, -0.908, -4.752], [-6.299, 1.814, -4.747], [-1.577, -0.917, -4.747], [-3.131, 1.816, -4.754], [-4.714, 4.547, -4.75], [-6.291, -3.632, -2.798], [-1.573, 4.54, -2.798], [-4.718, -0.908, -2.798], [-6.291, 1.816, -2.798], [-1.573, -0.908, -2.798], [-3.145, 1.816, -2.798], [-4.718, 4.54, -2.798], [-4.718, -2.724, -2.226], [-6.291, 0.0, -2.226], [-3.145, 0.0, -2.226], [-4.718, 2.724, -2.226], [0.0, 0.0, -2.226], [-1.573, 2.724, -2.226], [-3.145, 5.448, -2.226], [-4.718, -2.724, -0.334], [-6.291, 0.0, -0.334], [-3.145, 0.0, -0.334], [-4.718, 2.724, -0.334], [0.0, 0.0, -0.334], [-1.573, 2.724, -0.334], [-3.145, 5.448, -0.334], [-6.291, -3.632, 0.334], [-1.573, 4.54, 0.334], [-4.718, -0.908, 0.334], [-6.291, 1.816, 0.334], [-1.573, -0.908, 0.334], [-3.145, 1.816, 0.334], [-4.718, 4.54, 0.334], [-6.291, -3.632, 2.3], [-1.573, 4.54, 2.3], [-4.718, -0.908, 2.3], [-6.291, 1.816, 2.3], [-1.573, -0.908, 2.3], [-3.145, 1.816, 2.3], [-4.718, 4.54, 2.3], [-4.718, -2.724, 2.872], [-6.291, 0.0, 2.872], [-3.145, 0.0, 2.872], [-4.718, 2.724, 2.872], [0.0, 0.0, 2.872], [-1.573, 2.724, 2.872], [-3.145, 5.448, 2.872], [-4.718, -2.724, 4.791], [-6.285, -0.005, 4.793], [-3.15, -0.006, 4.79], [-4.712, 2.736, 4.766], [-0.003, 0.005, 4.77], [-1.572, 2.722, 4.769], [-3.153, 5.444, 4.767], [-6.297, -3.63, 5.424], [-1.587, 4.536, 5.408], [-4.714, -0.916, 5.429], [-6.283, 1.833, 5.396], [-1.566, -0.92, 5.414], [-3.148, 1.821, 5.412], [-4.715, 4.542, 5.439], [-3.068, 0.028, 7.918], [-4.727, -2.791, 7.982], [-6.273, 1.842, 7.353], [-1.594, 4.537, 7.373], [-3.145, 1.822, 7.382], [-6.3, -3.635, 7.411], [-4.715, 4.544, 7.433], [-1.558, -0.934, 7.385], [-4.706, -0.922, 7.522], [-6.349, 0.043, 7.86], [-4.708, 2.728, 7.973], [-7.857, 2.705, 7.925], [-1.588, 2.734, 7.955], [-3.138, 5.44, 8.008], [-6.338, 0.067, 9.74], [-4.713, 2.759, 9.875], [-1.622, 2.719, 9.845], [-7.861, 2.673, 9.792], [-4.734, -0.829, 9.893], [-1.544, -0.956, 10.646], [-4.64, 4.539, 10.66], [-3.099, 5.417, 9.93], [-1.479, 4.523, 10.58], [-4.768, -2.726, 10.016], [-6.444, -3.755, 10.472], [-3.179, 1.841, 10.584], [-6.273, 1.832, 10.506], [-3.083, 0.029, 9.86], [-7.035, -1.178, 12.345], [-6.302, 1.759, 12.426], [-3.279, 1.835, 12.536], [-0.217, 1.51, 12.5], [-5.042, -2.45, 12.399], [-2.85, -0.04, 13.261], [-1.815, 7.727, 12.766], [-1.63, 2.779, 13.324], [-6.29, 0.116, 13.658], [-4.87, 2.932, 13.364], [-4.516, -0.985, 13.886], [-4.84, 4.75, 12.588], [-2.628, 6.359, 14.821], [-6.063, -4.33, 15.017], [-3.774, -2.327, 15.236], [-6.892, 1.303, 16.334], [-2.295, 2.182, 16.084], [-1.835, -0.455, 16.882], [-6.321, -1.602, 16.553], [-4.919, 3.259, 16.506], [-4.39, 0.526, 17.435], [-2.668, 4.885, 17.313], [-5.901, -4.223, 17.708], [-2.225, 2.137, 18.902], [-6.962, 1.335, 19.092], [-3.753, -2.295, 18.349], [-6.347, -1.448, 19.502], [-4.854, 3.194, 19.619], [-1.769, -0.593, 19.727], [-4.363, 0.436, 20.272], [-2.667, 4.868, 20.235], [-5.959, -4.157, 20.538], [-2.273, 2.191, 21.735], [-6.973, 1.267, 21.878], [-3.8, -2.345, 21.643]]}, "structure_relaxed_in_r2scan": {"lattice_angstrom": [[-1.573, 8.172, 0.0], [-6.291, -5.448, 0.0], [0.837, 4.286, 37.061]], "species": ["Ag", "Ag", "Ag", "Ag", "Ag", "Ag", "Sc", "Sc", "Sc", "N", "N", "N", "N", "N", "N", "N", "Ga", "Sc", "Sc", "Ga", "Ga", "Ga", "Ga", "N", "N", "N", "N", "N", "N", "N", "Al", "Al", "Al", "Al", "Al", "Al", "Al", "N", "N", "N", "N", "N", "N", "N", "Ga", "Ga", "Ga", "Ga", "Ga", "Ga", "Ga", "N", "N", "N", "N", "N", "N", "N", "Al", "Al", "Al", "Al", "Al", "Al", "Al", "N", "N", "N", "N", "N", "N", "N", "Ga", "Ga", "Ga", "Ga", "Ga", "Ga", "Ga", "N", "N", "N", "N", "N", "N", "N", "Al", "Al", "Al", "Al", "Al", "Al", "Al", "N", "N", "N", "N", "N", "N", "N", "Ga", "Ga", "Ga", "Ga", "Ga", "Ga", "Ga", "Al", "Al", "N", "N", "N", "N", "N", "N", "N", "Al", "Al", "Al", "Al", "Al", "N", "N", "N", "N", "Ga", "Ga", "Ga", "N", "Ga", "N", "Ga", "Ga", "Ga", "N", "N", "N", "N", "N", "Sc", "Sc", "Ga", "Sc", "Sc", "Sc", "N", "N", "Ga", "Ag", "Sc", "Ag", "Ag", "Ag", "Ag", "Ag", "Sc", "Sc", "Sc", "Ag", "Ag", "Ag", "Sc", "Sc", "Sc", "Ag", "Ag", "Ag", "Sc", "Sc", "Sc"], "cartesian_positions_angstrom": [[-0.951, -0.314, -14.526], [-5.729, -1.084, -14.419], [-4.138, 3.457, -14.256], [-5.182, -3.864, -13.939], [-3.639, 0.696, -13.984], [-2.023, 5.263, -13.735], [-6.048, 1.766, -12.189], [-3.077, -2.104, -12.073], [-1.278, 0.966, -12.054], [-2.96, -0.096, -10.877], [-1.439, 2.657, -10.707], [-6.41, 0.225, -10.699], [-4.58, -2.695, -10.622], [-3.232, 5.402, -10.597], [-6.288, -5.398, -10.588], [-4.929, 2.664, -10.568], [-1.576, 4.528, -10.222], [-4.766, -0.785, -10.001], [-3.172, 1.831, -9.995], [-6.151, -3.551, -9.89], [-1.518, -0.971, -9.867], [-4.736, 4.436, -9.836], [-6.419, 1.85, -9.652], [-1.564, 4.533, -8.011], [-6.264, -3.62, -7.921], [-1.571, -0.905, -7.91], [-4.717, 4.517, -7.883], [-4.719, -0.886, -7.879], [-3.153, 1.807, -7.88], [-6.319, 1.819, -7.778], [-1.57, 2.744, -7.372], [-3.117, 5.425, -7.368], [-4.702, -2.704, -7.319], [-6.319, -0.036, -7.31], [-3.151, 0.002, -7.301], [-0.027, 0.03, -7.282], [-4.704, 2.716, -7.274], [-4.713, -2.724, -5.424], [-6.301, -0.006, -5.415], [-3.14, -0.005, -5.412], [-4.717, 2.721, -5.395], [-0.012, 0.012, -5.404], [-1.567, 2.729, -5.453], [-3.14, 5.445, -5.454], [-6.292, -3.618, -4.758], [-1.579, 4.534, -4.762], [-4.721, -0.907, -4.762], [-6.298, 1.814, -4.758], [-1.575, -0.919, -4.757], [-3.132, 1.816, -4.764], [-4.712, 4.544, -4.762], [-6.291, -3.632, -2.798], [-1.573, 4.54, -2.798], [-4.718, -0.908, -2.798], [-6.291, 1.816, -2.798], [-1.573, -0.908, -2.798], [-3.145, 1.816, -2.798], [-4.718, 4.54, -2.798], [-4.718, -2.724, -2.226], [-6.291, 0.0, -2.226], [-3.145, 0.0, -2.226], [-4.718, 2.724, -2.226], [0.0, 0.0, -2.226], [-1.573, 2.724, -2.226], [-3.145, 5.448, -2.226], [-4.718, -2.724, -0.334], [-6.291, 0.0, -0.334], [-3.145, 0.0, -0.334], [-4.718, 2.724, -0.334], [0.0, 0.0, -0.334], [-1.573, 2.724, -0.334], [-3.145, 5.448, -0.334], [-6.291, -3.632, 0.334], [-1.573, 4.54, 0.334], [-4.718, -0.908, 0.334], [-6.291, 1.816, 0.334], [-1.573, -0.908, 0.334], [-3.145, 1.816, 0.334], [-4.718, 4.54, 0.334], [-6.291, -3.632, 2.3], [-1.573, 4.54, 2.3], [-4.718, -0.908, 2.3], [-6.291, 1.816, 2.3], [-1.573, -0.908, 2.3], [-3.145, 1.816, 2.3], [-4.718, 4.54, 2.3], [-4.718, -2.724, 2.872], [-6.291, 0.0, 2.872], [-3.145, 0.0, 2.872], [-4.718, 2.724, 2.872], [0.0, 0.0, 2.872], [-1.573, 2.724, 2.872], [-3.145, 5.448, 2.872], [-4.717, -2.73, 4.775], [-6.287, -0.008, 4.774], [-3.149, -0.009, 4.771], [-4.712, 2.732, 4.76], [-0.006, 0.0, 4.76], [-1.571, 2.716, 4.761], [-3.152, 5.442, 4.761], [-6.293, -3.635, 5.436], [-1.584, 4.531, 5.42], [-4.714, -0.922, 5.439], [-6.287, 1.825, 5.405], [-1.57, -0.921, 5.427], [-3.147, 1.813, 5.421], [-4.716, 4.541, 5.451], [-3.098, 0.01, 7.949], [-4.731, -2.775, 8.004], [-6.283, 1.831, 7.345], [-1.589, 4.527, 7.37], [-3.147, 1.808, 7.373], [-6.298, -3.641, 7.403], [-4.719, 4.541, 7.426], [-1.566, -0.932, 7.381], [-4.711, -0.93, 7.449], [-6.329, 0.026, 7.882], [-4.713, 2.714, 7.979], [-7.863, 2.7, 7.957], [-1.59, 2.719, 7.977], [-3.132, 5.439, 8.024], [-6.324, 0.061, 9.743], [-4.713, 2.727, 9.855], [-1.615, 2.701, 9.854], [-7.865, 2.668, 9.814], [-4.751, -0.846, 10.076], [-1.562, -0.957, 10.705], [-4.634, 4.51, 10.62], [-3.086, 5.416, 9.922], [-1.469, 4.512, 10.586], [-4.768, -2.738, 10.003], [-6.434, -3.761, 10.529], [-3.182, 1.823, 10.618], [-6.274, 1.829, 10.538], [-3.112, 0.005, 9.864], [-6.953, -1.203, 12.303], [-6.272, 1.75, 12.444], [-3.247, 1.842, 12.546], [-0.213, 1.473, 12.515], [-4.966, -2.536, 12.54], [-2.79, 0.029, 13.455], [-1.781, 7.696, 12.858], [-1.606, 2.794, 13.323], [-6.249, 0.083, 13.656], [-4.84, 2.919, 13.422], [-4.455, -0.987, 13.887], [-4.805, 4.636, 12.492], [-2.648, 6.195, 14.779], [-6.014, -4.2, 15.037], [-3.886, -2.154, 15.468], [-6.914, 1.406, 16.279], [-2.333, 2.206, 16.047], [-1.842, -0.415, 16.79], [-6.415, -1.509, 16.606], [-4.942, 3.344, 16.548], [-4.387, 0.623, 17.483], [-2.693, 4.972, 17.366], [-5.941, -4.141, 17.723], [-2.245, 2.259, 18.885], [-6.957, 1.404, 19.063], [-3.743, -2.234, 18.416], [-6.341, -1.386, 19.539], [-4.86, 3.289, 19.634], [-1.785, -0.489, 19.667], [-4.388, 0.553, 20.304], [-2.665, 4.977, 20.233], [-5.959, -4.124, 20.552], [-2.241, 2.288, 21.713], [-6.976, 1.281, 21.84], [-3.797, -2.238, 21.637]]}}, {"contact_face": "(111)", "contact_strains_percent": [-0.5, -0.5], "area_angstrom2": 60.0, "formula": "Ag18Al28Ga28N61Sc23", "electron_barrier_eV": 0.65, "hole_barrier_eV": 3.53, "interface_energy_J_per_m2": -0.6, "rough_electron_barrier_at_the_opposite_face_eV": 1.22, "k_mesh": [4, 4, 1], "largest_force_eV_per_angstrom": 0.061, "relaxation_settled": true, "thickest_mixed_layer_angstrom": 2.2, "contact_atoms": 41, "contact_atoms_over_3.6_angstrom_from_the_semiconductors": 21, "structure_from_the_learned_potential": {"lattice_angstrom": [[-1.573, 8.172, 0.0], [-6.291, -5.448, 0.0], [-1.242, 3.277, 35.141]], "species": ["Ag", "Ag", "Ag", "Sc", "Sc", "Sc", "Ag", "Ag", "Ag", "Sc", "Sc", "Sc", "N", "N", "N", "N", "N", "N", "N", "Sc", "Ga", "Ga", "Ga", "Ga", "Ga", "Ga", "N", "N", "N", "N", "N", "N", "N", "Al", "Al", "Al", "Al", "Al", "Al", "Al", "N", "N", "N", "N", "N", "N", "N", "Ga", "Ga", "Ga", "Ga", "Ga", "Ga", "Ga", "N", "N", "N", "N", "N", "N", "N", "Al", "Al", "Al", "Al", "Al", "Al", "Al", "N", "N", "N", "N", "N", "N", "N", "Ga", "Ga", "Ga", "Ga", "Ga", "Ga", "Ga", "N", "N", "N", "N", "N", "N", "N", "Al", "Al", "Al", "Al", "Al", "Al", "Al", "N", "N", "N", "N", "N", "N", "N", "Ga", "Ga", "Ga", "Ga", "Ga", "Ga", "Ga", "Al", "Al", "Al", "N", "N", "N", "N", "N", "Al", "N", "Al", "N", "Al", "Al", "Sc", "N", "N", "Sc", "N", "N", "Sc", "Sc", "Ga", "Sc", "Sc", "N", "Ag", "Sc", "Ag", "Ag", "Ag", "Ag", "Ag", "Sc", "Sc", "Sc", "Ag", "Ag", "Ag", "Sc", "Sc", "Sc", "Ag", "Ag", "Ag", "Sc", "Sc", "Sc"], "cartesian_positions_angstrom": [[-2.623, 6.389, -14.998], [-4.173, 1.808, -15.014], [-5.777, -2.743, -15.005], [-6.294, -0.008, -14.683], [-4.708, 4.544, -14.749], [-1.569, 0.914, -14.598], [-6.719, 2.787, -13.763], [-3.664, -1.012, -13.779], [-2.183, 3.681, -13.809], [-1.773, 6.438, -11.974], [-4.539, 1.037, -11.977], [-6.268, -2.029, -11.975], [-6.293, -0.003, -10.797], [-3.005, 5.549, -10.615], [-4.702, 2.547, -10.618], [-4.88, -2.652, -10.617], [-1.594, 8.08, -10.568], [-1.486, 2.75, -10.566], [-3.214, 0.062, -10.565], [-4.719, 4.539, -10.148], [-6.3, -3.748, -9.828], [-3.043, 1.866, -9.826], [-1.669, -0.844, -9.826], [-6.299, 1.817, -9.815], [-1.573, 4.53, -9.812], [-4.712, -0.904, -9.813], [-4.718, 4.539, -7.968], [-1.559, 4.548, -7.9], [-6.29, 1.799, -7.901], [-4.732, -0.901, -7.9], [-6.287, -3.66, -7.898], [-3.123, 1.833, -7.896], [-1.598, -0.897, -7.897], [-4.701, -2.746, -7.327], [-3.174, 5.443, -7.327], [-4.709, 2.749, -7.328], [-1.553, 2.723, -7.293], [-1.583, 8.156, -7.293], [-3.154, 0.017, -7.293], [-6.291, -0.0, -7.279], [-4.718, -2.724, -5.448], [-6.292, 0.001, -5.42], [-3.151, 0.004, -5.428], [-4.719, 2.726, -5.448], [-0.002, -0.005, -5.428], [-1.569, 2.727, -5.428], [-3.148, 5.448, -5.448], [-6.286, -3.632, -4.75], [-1.579, 4.544, -4.747], [-4.719, -0.913, -4.747], [-6.286, 1.82, -4.747], [-1.577, -0.912, -4.75], [-3.148, 1.822, -4.75], [-4.719, 4.541, -4.757], [-6.291, -3.632, -2.798], [-1.573, 4.54, -2.798], [-4.718, -0.908, -2.798], [-6.291, 1.816, -2.798], [-1.573, -0.908, -2.798], [-3.145, 1.816, -2.798], [-4.718, 4.54, -2.798], [-4.718, -2.724, -2.226], [-6.291, 0.0, -2.226], [-3.145, 0.0, -2.226], [-4.718, 2.724, -2.226], [0.0, 0.0, -2.226], [-1.573, 2.724, -2.226], [-3.145, 5.448, -2.226], [-4.718, -2.724, -0.334], [-6.291, 0.0, -0.334], [-3.145, 0.0, -0.334], [-4.718, 2.724, -0.334], [0.0, 0.0, -0.334], [-1.573, 2.724, -0.334], [-3.145, 5.448, -0.334], [-6.291, -3.632, 0.334], [-1.573, 4.54, 0.334], [-4.718, -0.908, 0.334], [-6.291, 1.816, 0.334], [-1.573, -0.908, 0.334], [-3.145, 1.816, 0.334], [-4.718, 4.54, 0.334], [-6.291, -3.632, 2.3], [-1.573, 4.54, 2.3], [-4.718, -0.908, 2.3], [-6.291, 1.816, 2.3], [-1.573, -0.908, 2.3], [-3.145, 1.816, 2.3], [-4.718, 4.54, 2.3], [-4.718, -2.724, 2.872], [-6.291, 0.0, 2.872], [-3.145, 0.0, 2.872], [-4.718, 2.724, 2.872], [0.0, 0.0, 2.872], [-1.573, 2.724, 2.872], [-3.145, 5.448, 2.872], [-4.713, -2.728, 4.796], [-6.292, 0.008, 4.799], [-3.164, 0.014, 4.756], [-4.725, 2.719, 4.809], [0.019, 0.01, 4.797], [-1.576, 2.722, 4.786], [-3.152, 5.427, 4.757], [-6.293, -3.611, 5.429], [-1.578, 4.541, 5.414], [-4.713, -0.909, 5.416], [-6.284, 1.812, 5.448], [-1.589, -0.913, 5.305], [-3.145, 1.813, 5.43], [-4.71, 4.534, 5.44], [-3.107, 5.516, 7.936], [-0.112, 0.004, 7.833], [-3.114, -0.045, 7.939], [-1.603, -0.914, 7.221], [-1.579, 4.552, 7.386], [-4.671, 4.528, 7.456], [-6.305, 1.812, 7.601], [-3.146, 1.788, 7.431], [-4.652, 2.725, 8.051], [-4.694, -0.924, 7.396], [-6.274, -0.103, 7.998], [-6.308, -3.602, 7.465], [-1.622, 2.768, 8.003], [-4.676, -2.722, 7.991], [-6.495, 1.823, 10.054], [-4.655, 2.645, 9.99], [-6.252, -0.133, 9.884], [-3.023, 1.579, 10.774], [-1.692, 2.859, 9.867], [-4.641, -2.726, 9.85], [-4.685, -0.949, 10.971], [-6.336, -3.629, 10.4], [-1.568, -0.938, 10.096], [-1.584, 4.627, 10.908], [-4.588, 4.612, 10.616], [-4.152, 0.532, 12.385], [-7.905, 2.719, 12.327], [-5.09, 2.233, 12.898], [-6.576, -2.325, 13.058], [-3.549, 6.384, 12.681], [-5.59, 4.885, 13.657], [-7.164, 0.494, 13.916], [-2.218, 1.222, 13.807], [-4.446, -0.493, 14.237], [-7.528, 3.293, 14.945], [-2.857, 4.055, 14.414], [-3.423, 6.862, 15.594], [-4.803, 2.264, 15.723], [-6.49, -2.037, 15.838], [-7.014, 0.591, 16.815], [-2.249, 1.429, 16.77], [-5.449, 5.055, 16.713], [-4.379, -0.365, 17.34], [-7.513, 3.288, 17.708], [-2.816, 4.169, 17.372], [-3.364, 6.854, 18.576], [-4.847, 2.383, 18.625], [-6.5, -2.144, 18.648]]}, "structure_relaxed_in_r2scan": {"lattice_angstrom": [[-1.573, 8.172, 0.0], [-6.291, -5.448, 0.0], [-1.295, 3.335, 35.128]], "species": ["Ag", "Ag", "Ag", "Sc", "Sc", "Sc", "Ag", "Ag", "Ag", "Sc", "Sc", "Sc", "N", "N", "N", "N", "N", "N", "N", "Sc", "Ga", "Ga", "Ga", "Ga", "Ga", "Ga", "N", "N", "N", "N", "N", "N", "N", "Al", "Al", "Al", "Al", "Al", "Al", "Al", "N", "N", "N", "N", "N", "N", "N", "Ga", "Ga", "Ga", "Ga", "Ga", "Ga", "Ga", "N", "N", "N", "N", "N", "N", "N", "Al", "Al", "Al", "Al", "Al", "Al", "Al", "N", "N", "N", "N", "N", "N", "N", "Ga", "Ga", "Ga", "Ga", "Ga", "Ga", "Ga", "N", "N", "N", "N", "N", "N", "N", "Al", "Al", "Al", "Al", "Al", "Al", "Al", "N", "N", "N", "N", "N", "N", "N", "Ga", "Ga", "Ga", "Ga", "Ga", "Ga", "Ga", "Al", "Al", "Al", "N", "N", "N", "N", "N", "Al", "N", "Al", "N", "Al", "Al", "Sc", "N", "N", "Sc", "N", "N", "Sc", "Sc", "Ga", "Sc", "Sc", "N", "Ag", "Sc", "Ag", "Ag", "Ag", "Ag", "Ag", "Sc", "Sc", "Sc", "Ag", "Ag", "Ag", "Sc", "Sc", "Sc", "Ag", "Ag", "Ag", "Sc", "Sc", "Sc"], "cartesian_positions_angstrom": [[-2.624, 6.394, -14.955], [-4.161, 1.823, -14.951], [-5.776, -2.752, -14.976], [-6.289, -0.012, -14.63], [-4.72, 4.554, -14.742], [-1.569, 0.926, -14.551], [-6.724, 2.791, -13.754], [-3.66, -1.0, -13.767], [-2.172, 3.689, -13.816], [-1.76, 6.412, -12.034], [-4.581, 1.036, -12.019], [-6.254, -2.013, -12.033], [-6.291, 0.002, -10.655], [-2.993, 5.545, -10.596], [-4.711, 2.545, -10.588], [-4.879, -2.641, -10.595], [-1.585, 8.09, -10.55], [-1.496, 2.754, -10.544], [-3.211, 0.051, -10.545], [-4.718, 4.541, -10.186], [-6.303, -3.735, -9.847], [-3.051, 1.857, -9.845], [-1.655, -0.846, -9.848], [-6.307, 1.816, -9.804], [-1.566, 4.529, -9.806], [-4.713, -0.898, -9.806], [-4.718, 4.54, -7.957], [-1.563, 4.548, -7.865], [-6.29, 1.804, -7.864], [-4.73, -0.904, -7.865], [-6.288, -3.655, -7.883], [-3.127, 1.83, -7.882], [-1.594, -0.899, -7.884], [-4.701, -2.746, -7.341], [-3.173, 5.444, -7.342], [-4.709, 2.75, -7.342], [-1.557, 2.722, -7.306], [-1.583, 8.159, -7.305], [-3.152, 0.014, -7.306], [-6.291, -0.0, -7.283], [-4.717, -2.727, -5.434], [-6.291, -0.0, -5.401], [-3.149, 0.003, -5.415], [-4.716, 2.727, -5.434], [-0.002, -0.005, -5.414], [-1.568, 2.725, -5.415], [-3.149, 5.448, -5.434], [-6.286, -3.633, -4.762], [-1.58, 4.543, -4.76], [-4.717, -0.915, -4.76], [-6.285, 1.82, -4.76], [-1.576, -0.912, -4.762], [-3.147, 1.82, -4.762], [-4.718, 4.54, -4.767], [-6.291, -3.632, -2.798], [-1.573, 4.54, -2.798], [-4.718, -0.908, -2.798], [-6.291, 1.816, -2.798], [-1.573, -0.908, -2.798], [-3.145, 1.816, -2.798], [-4.718, 4.54, -2.798], [-4.718, -2.724, -2.226], [-6.291, 0.0, -2.226], [-3.145, 0.0, -2.226], [-4.718, 2.724, -2.226], [0.0, 0.0, -2.226], [-1.573, 2.724, -2.226], [-3.145, 5.448, -2.226], [-4.718, -2.724, -0.334], [-6.291, 0.0, -0.334], [-3.145, 0.0, -0.334], [-4.718, 2.724, -0.334], [0.0, 0.0, -0.334], [-1.573, 2.724, -0.334], [-3.145, 5.448, -0.334], [-6.291, -3.632, 0.334], [-1.573, 4.54, 0.334], [-4.718, -0.908, 0.334], [-6.291, 1.816, 0.334], [-1.573, -0.908, 0.334], [-3.145, 1.816, 0.334], [-4.718, 4.54, 0.334], [-6.291, -3.632, 2.3], [-1.573, 4.54, 2.3], [-4.718, -0.908, 2.3], [-6.291, 1.816, 2.3], [-1.573, -0.908, 2.3], [-3.145, 1.816, 2.3], [-4.718, 4.54, 2.3], [-4.718, -2.724, 2.872], [-6.291, 0.0, 2.872], [-3.145, 0.0, 2.872], [-4.718, 2.724, 2.872], [0.0, 0.0, 2.872], [-1.573, 2.724, 2.872], [-3.145, 5.448, 2.872], [-4.712, -2.726, 4.774], [-6.289, 0.007, 4.783], [-3.158, 0.007, 4.747], [-4.724, 2.717, 4.79], [0.02, 0.006, 4.778], [-1.574, 2.722, 4.767], [-3.147, 5.434, 4.748], [-6.291, -3.618, 5.437], [-1.576, 4.54, 5.426], [-4.711, -0.909, 5.434], [-6.288, 1.81, 5.471], [-1.582, -0.911, 5.35], [-3.142, 1.808, 5.437], [-4.71, 4.537, 5.441], [-3.118, 5.501, 7.962], [-0.093, 0.016, 7.901], [-3.117, -0.033, 7.974], [-1.593, -0.908, 7.267], [-1.58, 4.549, 7.376], [-4.685, 4.534, 7.414], [-6.302, 1.807, 7.532], [-3.138, 1.79, 7.401], [-4.66, 2.726, 8.018], [-4.697, -0.922, 7.394], [-6.279, -0.093, 8.012], [-6.301, -3.602, 7.418], [-1.608, 2.758, 8.006], [-4.686, -2.728, 8.003], [-6.454, 1.817, 10.138], [-4.646, 2.673, 9.902], [-6.274, -0.131, 9.883], [-3.087, 1.651, 10.816], [-1.668, 2.82, 9.855], [-4.648, -2.751, 9.85], [-4.722, -0.947, 10.993], [-6.332, -3.628, 10.499], [-1.604, -0.961, 10.227], [-1.577, 4.55, 10.952], [-4.621, 4.583, 10.656], [-4.245, 0.582, 12.344], [-7.926, 2.611, 12.349], [-5.097, 2.268, 12.99], [-6.566, -2.287, 13.076], [-3.566, 6.321, 12.781], [-5.605, 4.898, 13.799], [-7.162, 0.52, 14.076], [-2.24, 1.23, 13.766], [-4.461, -0.469, 14.242], [-7.604, 3.335, 14.942], [-2.834, 4.027, 14.453], [-3.441, 6.863, 15.646], [-4.922, 2.326, 15.768], [-6.529, -2.005, 15.86], [-7.014, 0.61, 16.915], [-2.354, 1.453, 16.752], [-5.497, 5.083, 16.736], [-4.417, -0.37, 17.336], [-7.579, 3.322, 17.692], [-2.836, 4.214, 17.382], [-3.431, 6.894, 18.582], [-4.879, 2.471, 18.662], [-6.58, -2.128, 18.663]]}}], "notes_on_the_results": {"notes": ["in cell 1 one or more of the contact's atoms have at least four N neighbours, as in their nitride, which the mixed layer's thickness can miss; the barrier is that of this reacted interface", "in cells 1 and 2 the two interfaces together hold much more N than the semiconductor's formula gives, as the search could add and remove atoms; a real contact with less N to draw on could have another barrier", "in all of its cells the two crystals have mixed, so the interface isn't abrupt: the barrier there is that of the mixed layer found, and not of the contact's own crystal and face, and the interface energy includes the heat of that reaction, as far as this thin cell and short search let it go", "the search could add or remove atoms at the chemical potentials given, as if from a reservoir, and the interface energy includes what that gained; had the two crystals been their only source, with pure elements left over or the alloy's proportions shifted, the same cells would give −0.15 J/m², or less if those elements reacted in turn"]}, "run_times": ["structure search with the learned potential PET-MAD, 2 runs (158 to 170 atoms): 840 to 879 s each on 16 vCPUs (AMD EPYC).", "r²SCAN relaxation in our DFT code, 2 runs (158 to 170 atoms): 244 to 306 s each on 16 vCPUs (Intel Xeon).", "r²SCAN single point in our DFT code (170 atoms): 1,498 s on 16 vCPUs (Intel Xeon).", "r²SCAN single point in our DFT code (158 atoms): 272 s on 16 vCPUs (Intel Xeon)."]}